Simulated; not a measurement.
{"formula": "CuGaI2Br2", "space_group": "C2", "property": "Bader charges", "method": {"name": "r²SCAN+rVV10, with Bader's analysis of the density", "program": "our DFT code", "known_error": "In our tests on over 100 crystals, our DFT code's and VASP's mean charges of an element differed by 0.01 e in the median, and by about 0.3 e at most, in perchlorates, where our DFT code's match a calculation with all the electrons."}, "notes": ["A Bader charge is not an oxidation state: in a salt it's usually smaller, and in an alloy it also counts how the atoms share the space.", "Our own script averages the atoms' charges, and gives any maximum of the density on a bond between two like atoms of a non-metal or metalloid to those atoms.", "The values leave out spin–orbit coupling.", "The remaining notes are on the crystal's structure and ground state.", "r²SCAN binds monovalent Cu in halides too weakly against divalent Cu and the metal, by 0.3 to 0.5 eV for each Cu atom in our tests against measurement. So it makes the real CuCl, CuBr and CuI unstable, and halides with less Cu too stable.", "r²SCAN+rVV10 puts Cu's and Ag's filled d levels too high, so such a compound's gap is typically 1 to 2 eV too narrow, and can close."], "values": {"mean_charges_e": {"Cu": 0.46, "Ga": 1.2, "I": -0.33, "Br": -0.5}, "mean_basin_volumes_Å3": {"Cu": 16.2, "Ga": 14.2, "I": 44.5, "Br": 36.5}}, "structure": {"cell": {"a": 8.427, "b": 10.915, "c": 5.868, "beta": 134.56}, "sites": [["Cu", "2a", 0, 0, 0], ["Ga", "2b", 0, 0.756, 0.5], ["I", "4c", 0.2461, 0.6256, 1.0069], ["Br", "4c", 0.2306, 0.8783, 0.4954]], "relaxed_in": "r²SCAN+rVV10", "starting_structure": "a calculated one from the Open Quantum Materials Database"}, "ground_state": {"method": "r²SCAN+rVV10", "program": "our DFT code", "energy_above_hull_meV_per_atom": 4, "magnetic_order": "none"}, "run_times": {"this_property": ["Our DFT code, r²SCAN+rVV10 single point with Bader charges (6 atoms, 200 k-points): 50 s on 4 vCPUs (Intel Xeon)."]}}